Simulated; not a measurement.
{"formula": "NiCuAs6", "space_group": "C2/m", "property": "orbital make-up of the electronic states", "method": {"name": "r²SCAN, with Löwdin's projections of the states", "program": "our DFT code", "known_error": "In our tests on 61 crystals, our DFT code and VASP agreed within 0.05 eV on a centre and 1 point on a share nine times in ten, but another choice of orbitals often changes a share by 10 to 60% of itself, and typically moves a centre by 0.1 eV, or by 0.3 for an early metal's d and 0.7 for a metal's p."}, "notes": ["Our DFT code projects the states on free atoms' orbitals, made orthogonal by Löwdin's method, and our own script averages over energy, so counts and shares are approximate.", "A shell's centre is the mean energy of the middle 80% of its filled states, over all its element's atoms, and its marks are the means around their 10% and 90% points. Its count includes its share of the bonds, so a formally empty shell has one too.", "Energies are from the Fermi level, and states are counted down to −12 eV, or −17 for As 4s and As 4p. A shell may have gaps between its marks, so its centre is a mean and needn't be a level. Weight in a distant band can pull a mark far out, and the centre too.", "Densities of states are of both spins, and are converged to about 5%, except beside narrow peaks and in dips. Those at the Fermi level are averaged over about 0.1 eV, so beside a steep edge they take in its tail.", "The rest of the states lies in shells that aren't named, such as most elements' outer s, or in no orbital, as between the atoms. Most metals' empty p shells aren't projected on, so their neighbours' counts and shares take in part of that weight."], "values": {"filled_shells": {"Ni 3d": {"electrons_per_atom": 8.8, "centre_eV": -2.69, "lower_mark_eV": -4.2, "upper_mark_eV": -1.4}, "Cu 3d": {"electrons_per_atom": 9.6, "centre_eV": -3.7, "lower_mark_eV": -4.8, "upper_mark_eV": -2.6}, "As 4s": {"electrons_per_atom": 1.8, "centre_eV": -11.16, "lower_mark_eV": -14.2, "upper_mark_eV": -5.3}, "As 4p": {"electrons_per_atom": 3.4, "centre_eV": -3.89, "lower_mark_eV": -8.6, "upper_mark_eV": -1.2}}, "states_at_the_fermi_level_per_eV_per_atom": 0.48, "mean_states_per_eV_per_atom_in_ranges_from_the_fermi_level": {"−1.5 to 0 eV": 0.33, "−0.3 to 0 eV": 0.48, "0 to 0.3 eV": 0.41, "0 to 1.5 eV": 0.35}, "shares_at_the_fermi_level_percent": {"As 4p": 58, "Ni 3d": 20, "As 4s": 10, "Cu 3d": 9, "the rest": 4}, "states_at_the_fermi_level_per_eV_per_atom_of_its_element": {"Ni 3d": 0.75, "Cu 3d": 0.33, "As 4s": 0.061, "As 4p": 0.37}}, "structure": {"cell": {"a": 11.89, "b": 8.44, "c": 8.458, "beta": 134.64}, "sites": [["Ni", "4e", 0.25, 0.25, 0], ["Cu", "4f", 0.25, 0.25, 0.5], ["As", "4i", 0.1462, 0, 0.2903], ["As", "4i", 0.1475, 0, 0.9953], ["As", "8j", 0.0065, 0.3516, 0.6535], ["As", "8j", 0.1484, 0.3527, 0.1419]], "relaxed_in": "r²SCAN", "starting_structure": "a calculated one from the Alexandria database"}, "ground_state": {"method": "r²SCAN", "program": "our DFT code", "energy_above_hull_meV_per_atom": 44, "magnetic_order": "none"}, "notes_on_the_results": {"notes": ["Within 1.5 eV of the Fermi level the density of states, per eV and atom and averaged over about 0.1 eV, is highest (0.49) at −0.25 eV. Within 1.5 eV of the Fermi level it is lowest (0.11) at −1.45 eV."]}, "run_times": {"this_property": ["Our DFT code, r²SCAN single point with density of states (16 atoms, 6×6×6 k-mesh, 11×11×11 k-mesh for the density of states): 89 s on 16 vCPUs (AMD EPYC)."]}}